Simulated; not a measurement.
{"formula": "Tl2(C2H2O4)(C2O4)", "space_group": "P2_1/c", "property": "Bader charges", "method": {"name": "r²SCAN+rVV10, with Bader's analysis of the density", "program": "our DFT code", "known_error": "In our tests on over 100 crystals, our DFT code's and VASP's mean charges of an element differed by 0.01 e in the median, and by about 0.3 e at most, in perchlorates, where our DFT code's match a calculation with all the electrons."}, "notes": ["A Bader charge is not an oxidation state: in a salt it's usually smaller, and in an alloy it also counts how the atoms share the space.", "Our own script averages the atoms' charges, and gives any maximum of the density on a bond between two like atoms of a non-metal or metalloid to those atoms.", "The values leave out spin–orbit coupling.", "The remaining notes are on the crystal's structure and ground state.", "The gap in r²SCAN+rVV10 is typically 20 to 30% too narrow, by our tests."], "values": {"mean_charges_e": {"Tl": 0.86, "H": 0.67, "C": 1.75, "O": -1.26}, "mean_basin_volumes_Å3": {"Tl": 27.4, "H": 1.2, "C": 4.4, "O": 15.0}}, "structure": {"cell": {"a": 10.292, "b": 6.253, "c": 6.119, "beta": 94.35}, "sites": [["Tl", "4e", 0.1979, 0.0443, 0.4504], ["H", "4e", 0.2989, 0.571, 0.4359], ["C", "4e", 0.0567, 0.5493, 0.4406], ["C", "4e", 0.4907, 0.5881, 0.4114], ["O", "4e", 0.0306, 0.6816, 0.2915], ["O", "4e", 0.1697, 0.0157, 0.0063], ["O", "4e", 0.371, 0.65, 0.3614], ["O", "4e", 0.4173, 0.164, 0.1749]], "relaxed_in": "r²SCAN+rVV10", "starting_structure": "a calculated one from the Materials Project"}, "ground_state": {"method": "r²SCAN+rVV10", "program": "our DFT code", "energy_above_hull_meV_per_atom": 81, "magnetic_order": "none"}, "run_times": {"this_property": ["Our DFT code, r²SCAN+rVV10 single point with Bader charges (32 atoms, 96 k-points): 19 s on 16 vCPUs (AMD EPYC)."]}}